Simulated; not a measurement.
{"what": "The passage of one K atom through monolayer 1H-MoSe₂ with no defect.", "series": ["Metals through monolayer 1H-MoSe₂ with no defect (the metal changes)", "K through openings in monolayer 1H-MoSe₂ (the opening changes)", "K through sheets with no defect (the sheet changes)"], "method": "Plane-wave PAW DFT in our DFT code, with a smooth cutoff about 450 eV, Gaussian smearing of 0.01 eV, a dipole correction and a search for lower electronic states at each minimum and top. Structures, and every value that names no other method, are from r²SCAN+rVV10 on Γ alone, at its own lattice constant. The values of HSE06+rVV10, rev-vdW-DF2, RPBE are single points at those structures, and not their own minima or saddles. HSE06's rVV10 has our DFT code's own fitted damping. RPBE has no dispersion. Each value under energies includes the change that r²SCAN+rVV10 gave on a Γ-centred 3×3 k-mesh. The periodic cell is neutral, with one guest, and the sheet free-standing, with no substrate, metal film or field. Energies are static, with no zero-point or thermal terms, and with collinear spin and no spin–orbit coupling.", "search": "The learned potential PET-MAD-S 1.6 proposed the structures: it dropped the atom on up to ten spots of each face (or of one, where they're alike) and put it at 16 random places in the sheet, all within 2.5 Å of the cell's middle, and relaxed 10 ways through, of which 1 had its minima relaxed in DFT. The minima and tops given here were then relaxed in r²SCAN+rVV10, with every atom free and the cell fixed, the tops by a climbing elastic band. The atom was also dropped on any of the usual sites that those lacked in r²SCAN+rVV10 itself. The path is the lowest over all those hops, which may be joined through copies by symmetry. Hops that looked far lower than the highest weren't climbed. No path was tried on which the atom stays behind in place of one of the sheet's, so a lower route may exist. The landings and the path were chosen on the coarser k-mesh. In choosing the deepest minimum, one more within 0.15 eV of the lowest was also compared on the finer one.", "lab_check": "The barriers are unchecked, as we found no measured one for a metal's passage through a known opening. Against related measurements, mostly on supported sheets or bulk crystals, r²SCAN+rVV10 missed two of our marks. Taking a top under the free atom's energy plus 0.3 eV as passable, it gave 4 of 5 reported outcomes (3 of them inferred with DFT's help), but not the only one that was blocked, Au at bilayer silica. For K on graphene it gave a binding 46% (0.46 eV) stronger, and a height just over 7% lower, than those on graphite, against marks of 25% and 7%. It met our marks on 6 bond lengths in graphene's holes (1.2% off on average; 4 are EXAFS fits of N-doped carbon powders) and on adatoms' sites and magnetism (5 of 6 right, but not Co's site).", "known_errors": "The search can miss a lower path or minimum. A second one, with other random starts and twice the effort, moved 5 of 58 random cases' barriers by over 0.1 eV: one down by 0.4 eV (53%), and four up by 8 to 14%. Another learned potential led DFT to a barrier over 0.1 eV lower in 2 of 27 (by 4 to 5%), and to such a deeper minimum in 1 of 28 (by 7% of its binding). Cells about twice as large moved 10 barriers by 0.05 eV on average (1.5% of their mean, but 45% of the smallest), and their binding energies by up to 7%, though the cases that depend most on the k-mesh weren't among them. In 4 cases VASP, on the same structures, differed by up to 0.02 eV in the barrier (at most 8%) and up to 0.13 eV in the binding energy (29% of that one).", "definitions": "A minimum counts if the guest has pulled none of the sheet's atoms from its place, or else only where no other was found. A landing is the lowest such one that an atom dropped from that side relaxed into, which can lie within the sheet, or at which the proposed paths stopped at over 2.2 Å from the middle on that side, if the way from there has the same top. A barrier is the path's top over that landing, so it leaves out the energy to get away again afterwards. The binding energy is the free atom's and the empty sheet's, less that of the deepest minimum that counts, which needn't lie on the path. A height is over the sheet's middle plane, as that lies about the atom. The solid metal is bcc K.", "empty_sheet": {"cell": "Mo27Se54", "unstrained_lattice_constant_A": 3.304, "faces_are_alike": true, "widest_straight_channel_radius_to_the_nuclei_A": 1.91, "cell_moment_muB": {"r²SCAN+rVV10": 0.0, "HSE06+rVV10": 0.0, "rev-vdW-DF2": 0.0, "RPBE": 0.0}, "highest_filled_and_lowest_empty_level_from_the_upper_vacuum_eV": {"r²SCAN+rVV10": [-5.58, -4.01], "HSE06+rVV10": [-5.81, -3.87]}}, "free_atom_moment_muB": {"r²SCAN+rVV10": 1.0, "HSE06+rVV10": 1.0, "rev-vdW-DF2": 1.0, "RPBE": 1.0}, "energies": {"barrier_from_above_eV": {"r²SCAN+rVV10": 8.01, "HSE06+rVV10": 7.61, "rev-vdW-DF2": 7.69, "RPBE": 8.17}, "binding_energy_eV": {"r²SCAN+rVV10": 1.61, "HSE06+rVV10": 1.58, "rev-vdW-DF2": 1.27, "RPBE": 0.87}, "top_over_the_free_atom_eV": {"r²SCAN+rVV10": 6.39, "HSE06+rVV10": 6.03, "rev-vdW-DF2": 6.42, "RPBE": 7.31}, "deepest_minimum_over_the_solid_metal_eV": {"r²SCAN+rVV10": -0.69}, "top_over_the_solid_metal_eV": {"r²SCAN+rVV10": 7.31}}, "agreement": {"barrier_from_above": "The 4 functionals span 0.56 eV (7% of r²SCAN+rVV10's value), and agree on the sign.", "binding_energy": "The 4 functionals span 0.74 eV (46% of r²SCAN+rVV10's value), and agree on the sign.", "top_over_the_free_atom": "The 4 functionals span 1.28 eV (20% of r²SCAN+rVV10's value), and agree on the sign."}, "rates": {"about": "log₁₀ of the passages a second of an atom at the upper landing, by Arrhenius's law with an assumed, and not calculated, attempt frequency of 10¹³ per second. It leaves out getting away on the far side, and the atom's leaving by easier ways.", "at_100_C": {"r²SCAN+rVV10": -95.2, "HSE06+rVV10": -89.8, "rev-vdW-DF2": -90.9, "RPBE": -97.3, "spread_in_decades": 7.6}, "at_400_C": {"r²SCAN+rVV10": -47.0, "HSE06+rVV10": -44.0, "rev-vdW-DF2": -44.6, "RPBE": -48.2, "spread_in_decades": 4.2}}, "landing_from_above": {"height_A": 4.2, "nearest_neighbours_A": {"Se": [3.21, 3.21, 3.21]}, "guest_hirshfeld_moment_muB": 0.0, "guest_bader_charge_e": 0.89, "largest_move_of_a_sheet_atom_A": 0.03, "cell_moment_muB": {"r²SCAN+rVV10": 1.0, "HSE06+rVV10": 1.0, "rev-vdW-DF2": 1.0, "RPBE": 1.0}, "about_the_moments": "On the finer k-mesh r²SCAN+rVV10 gives the cell 0.76 μB, so these moments, and the splitting of any levels, come partly from the coarser one.", "highest_filled_and_lowest_empty_level_from_the_upper_vacuum_eV": {"r²SCAN+rVV10": [-3.12, -3.03], "HSE06+rVV10": [-3.22, -2.91]}}, "top_of_the_path": {"height_A": -0.01, "nearest_neighbours_A": {"Mo": [2.35, 3.02, 3.04, 3.46, 3.52], "Se": [2.7, 2.7, 3.05, 3.05, 3.08, 3.08]}, "guest_hirshfeld_moment_muB": 0.04, "guest_bader_charge_e": 0.6, "sheet_bonds_opened": ["Mo–Se from 2.53 to 4.67 Å", "Mo–Se from 2.53 to 4.68 Å"], "sheet_bonds_made": ["Mo–Se from 4.16 to 2.60 Å", "Mo–Se from 4.16 to 2.60 Å"], "largest_move_of_a_sheet_atom_A": 1.71, "cell_moment_muB": {"r²SCAN+rVV10": 1.0, "HSE06+rVV10": 1.0, "rev-vdW-DF2": 1.0, "RPBE": 1.0}, "highest_filled_and_lowest_empty_level_from_the_upper_vacuum_eV": {"r²SCAN+rVV10": [-5.1, -4.68], "HSE06+rVV10": [-5.41, -4.5]}, "energy_of_bending_the_sheet_alone_eV": 6.49}, "path": {"about": "From above to below, in r²SCAN+rVV10, without the finer mesh. Energies count from the landing from above, and the images' include the smearing's entropy.", "steps": [{"minimum_eV": 0.0, "height_A": 4.2, "nearest_neighbours_A": {"Se": [3.21, 3.21, 3.21]}}, {"hop": "not climbed, as it looked far lower than the highest"}, {"minimum_eV": 0.03, "height_A": 4.22, "nearest_neighbours_A": {"Se": [3.21, 3.22, 3.22]}}, {"hop": "climbed", "top_eV": 8.05, "images_height_A": [4.22, 4.12, 3.49, 1.57, -0.01, -1.33, -3.28, -4.09, -4.22], "images_eV": [0.03, 0.16, 4.08, 7.56, 8.05, 7.74, 4.47, 0.36, 0.03], "images_cell_moment_muB": [1.0, 1.0, 1.0, 1.0, 1.0, 1.0, 1.0, 1.0, 1.0]}, {"minimum_eV": 0.03, "height_A": -4.22, "nearest_neighbours_A": {"Se": [3.21, 3.22, 3.22]}}, {"hop": "not climbed, as it looked far lower than the highest"}, {"minimum_eV": 0.0, "height_A": -4.2, "nearest_neighbours_A": {"Se": [3.21, 3.21, 3.21]}}]}, "structures": {"about": "Cartesian positions in Å, from r²SCAN+rVV10, of the guest and of 24 of the sheet's atoms about its way.", "cell": [[14.866, 8.583, 0.0], [-14.866, 8.583, 0.0], [0.0, 0.0, 17.0]], "empty": ["Mo 3.30 1.91 0.00", "Se -3.30 3.81 1.66", "Se -3.30 3.81 -1.66", "Mo 0.00 1.91 0.00", "Se 1.65 0.95 1.66", "Se 1.65 0.95 -1.66", "Mo -1.65 4.77 0.00", "Se 0.00 3.81 1.66", "Se 0.00 3.81 -1.66", "Mo 1.65 4.77 0.00", "Mo 0.00 -3.81 0.00", "Mo -1.65 -0.95 0.00", "Se 0.00 -1.91 1.66", "Se 0.00 -1.91 -1.66", "Mo 1.65 -0.95 0.00", "Se 3.30 -1.91 1.66", "Se 3.30 -1.91 -1.66", "Se -3.30 -1.91 1.66", "Se -3.30 -1.91 -1.66", "Se -4.96 0.95 1.66", "Se -4.96 0.95 -1.66", "Mo -3.30 1.91 0.00", "Se -1.65 0.95 1.66", "Se -1.65 0.95 -1.66"], "landing_from_above": ["K 0.00 1.90 4.20", "Mo 3.32 1.92 0.00", "Se -3.31 3.82 1.66", "Se -3.31 3.82 -1.66", "Mo 0.00 1.91 0.01", "Se 1.68 0.94 1.64", "Se 1.65 0.95 -1.64", "Mo -1.67 4.78 0.00", "Se 0.00 3.84 1.65", "Se 0.00 3.82 -1.64", "Mo 1.67 4.78 0.00", "Mo 0.00 -3.82 0.00", "Mo -1.65 -0.97 0.00", "Se 0.00 -1.92 1.66", "Se 0.00 -1.92 -1.66", "Mo 1.65 -0.97 0.00", "Se 3.31 -1.92 1.65", "Se 3.30 -1.91 -1.66", "Se -3.31 -1.92 1.66", "Se -3.30 -1.91 -1.66", "Se -4.97 0.95 1.65", "Se -4.96 0.96 -1.66", "Mo -3.32 1.92 0.00", "Se -1.68 0.94 1.65", "Se -1.65 0.95 -1.64"], "top_of_the_path": ["K -0.54 1.56 -0.01", "Mo 3.72 1.68 0.00", "Se -3.25 3.71 1.61", "Se -3.25 3.71 -1.61", "Mo 1.48 2.76 0.00", "Se 1.92 0.89 1.67", "Se 1.92 0.89 -1.68", "Mo -1.65 4.91 0.00", "Se 0.07 4.07 1.67", "Se 0.07 4.08 -1.68", "Mo 1.66 5.25 0.00", "Mo -0.03 -3.75 0.00", "Mo -1.93 -1.12 0.00", "Se -0.06 -1.82 1.62", "Se -0.06 -1.82 -1.62", "Mo 1.76 -1.02 0.00", "Se 3.39 -1.94 1.67", "Se 3.39 -1.94 -1.67", "Se -3.50 -2.05 1.69", "Se -3.51 -2.05 -1.69", "Se -5.19 0.85 1.68", "Se -5.20 0.85 -1.68", "Mo -3.58 1.74 0.00", "Se -2.23 0.64 1.89", "Se -2.23 0.64 -1.90"]}, "run_times": ["relaxation with r²SCAN+rVV10 in our DFT code (3 atoms): 7 s on 8 vCPUs (AMD EPYC).", "starting structures, relaxed by the learned potential PET-MAD-S 1.6 (81 atoms): 41 s on 4 vCPUs (AMD EPYC).", "r²SCAN+rVV10 relaxations in our DFT code, with searches for lower electronic states, 8 runs (81 to 82 atoms): 140 to 1,043 s each on 16 vCPUs (AMD EPYC).", "a search for resting places and paths, by the learned potential PET-MAD-S 1.6 (82 atoms): 1,679 s on 8 vCPUs (AMD EPYC).", "r²SCAN+rVV10 climbing elastic band in our DFT code, with a search for lower electronic states at its top (82 atoms): 3,678 s on 16 vCPUs (AMD EPYC).", "single points in our DFT code, with searches for lower electronic states, by r²SCAN+rVV10, rev-vdW-DF2, RPBE, 5 runs (1 to 82 atoms): 61 to 2,426 s each on 16 vCPUs (AMD EPYC, Intel Xeon, Intel Xeon 6975P-C).", "HSE06+rVV10 single point in our DFT code, started from r²SCAN+rVV10's, with searches for lower electronic states, 3 runs (1 to 82 atoms): 13 to 85 s each on one H200.", "single points in our DFT code, with searches for lower electronic states, by r²SCAN+rVV10 (81 atoms): 286 s on 16 vCPUs (AMD EPYC).", "HSE06+rVV10 single point in our DFT code, started from r²SCAN+rVV10's, with searches for lower electronic states (81 atoms): 45 s on one H100.", "r²SCAN+rVV10 relaxation of the solid metal in our DFT code (1 atoms): 17 s on 8 vCPUs (AMD EPYC)."]}